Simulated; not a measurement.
{"formula": "MnNiPtZn", "space_group": "I-4m2", "property": "Bader charges", "method": {"name": "r²SCAN, with Bader's analysis of the density", "program": "our DFT code", "known_error": "In our tests on over 100 crystals, our DFT code's and VASP's mean charges of an element differed by 0.01 e in the median, and by about 0.3 e at most, in perchlorates, where our DFT code's match a calculation with all the electrons."}, "notes": ["A Bader charge is not an oxidation state: in a salt it's usually smaller, and in an alloy it also counts how the atoms share the space.", "Our own script averages the atoms' charges, and gives any maximum of the density on a bond between two like atoms of a non-metal or metalloid to those atoms.", "Electrons between the atoms, as in an electride, count as an atom's unless the density has a maximum there.", "The values leave out spin–orbit coupling.", "The remaining notes are on the crystal's structure and ground state.", "r²SCAN can give a metal moments that are too large, or that the real one lacks, and can choose the wrong order."], "structure": {"cell": {"a": 3.882, "c": 7.014}, "sites": [["Mn", "2a", 0, 0, 0], ["Ni", "2c", 0, 0.5, 0.25], ["Pt", "2d", 0, 0.5, 0.75], ["Zn", "2b", 0, 0, 0.5]], "relaxed_in": "r²SCAN", "starting_structure": "a calculated one from the Open Quantum Materials Database"}, "values": {"mean_charges_e": {"Mn": 0.87, "Ni": -0.11, "Pt": -1.14, "Zn": 0.38}, "mean_basin_volumes_Å3": {"Mn": 10.3, "Ni": 12.2, "Pt": 19.4, "Zn": 11.0}}, "ground_state": {"method": "r²SCAN", "program": "our DFT code", "energy_above_hull_meV_per_atom": 18, "magnetic_order": "antiferromagnetic"}, "run_times": {"this_property": ["Our DFT code, r²SCAN single point with Bader charges (8 atoms, 810 k-points, spin-polarised): 2.0 min on 4 vCPUs (AMD EPYC)."]}}